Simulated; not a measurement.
{"formula": "Sn4TeSe3", "space_group": "Pm", "property": "plasma frequency and Fermi velocity", "method": {"name": "r²SCAN+rVV10", "program": "The DFT code and BoltzTraP2 26.3.1", "known_error": "In our tests on 28 metals, its plasma frequencies missed the measured ones by 13% in the median and were mostly too high, most of all in the magnets Fe and FeSn, at 1.7 and 2.6 times the measured."}, "caution": "Some of these results are doubtful; see the notes after them.", "structure": {"cell": {"a": 7.427, "b": 4.283, "c": 7.551, "beta": 109.25}, "sites": [["Sn", "1a", 0, 0, 0], ["Sn", "1a", 0.4896, 0, 0.5107], ["Sn", "1b", 0.0229, 0.5, 0.5196], ["Sn", "1b", 0.5017, 0.5, 0.9975], ["Te", "1a", 0.7572, 0, 0.2783], ["Se", "1a", 0.2581, 0, 0.7799], ["Se", "1b", 0.2596, 0.5, 0.2904], ["Se", "1b", 0.7598, 0.5, 0.7889]], "relaxed_in": "r²SCAN+rVV10", "starting_structure": "a calculated one from the Alexandria database"}, "values": {"plasma_frequency_eV": null, "rms_fermi_velocity_1e5_m_per_s": null, "resistivity_times_mean_free_path_1e-16_ohm_m2": null}, "ground_state": {"method": "r²SCAN+rVV10", "program": "dft", "energy_above_hull_meV_per_atom": 41, "magnetic_order": "none"}, "notes_on_the_results": {"notes": ["BoltzTraP2 interpolated the bands from 14432 irreducible k-points. The sums over the Fermi surface are at 300 K, without spin–orbit coupling. The plasma frequency is Drude's, unscreened. All electrons are taken to have one mean free path λ, which isn't calculated. Correlations that make electrons heavier are left out. The figures below failed a check, so they are only a guide, and aren't given as values.", "The plasma frequency is 0.50 eV at 4° from [101], 0.39 along b and 0.35 at 3° from [10−1], with a root mean square of 0.42. The root-mean-square velocity is 4.36 × 10⁵ m/s. On their own k-mesh, these sums have 0.010 states per eV and atom at the Fermi level.", "The resistivity times λ is 987 × 10⁻¹⁶ Ω m² at 9° from [101] and 1600 across that direction, with a harmonic mean of 1300. A product of over 999 isn't given as a value, since it is only rough, and the k-mesh's noise can make it far too low.", "With under 0.02 states per eV and atom at the Fermi level the sums are unsure, since the k-meshes may miss or misjudge such small pockets of carriers.", "These figures aren't quite converged: between the two densest k-meshes that were used, the lowest, the middle and the highest plasma frequency differ by 0.02, 0.02 and 0.01 eV, and their root mean square by 4%.", "The remaining notes are on the crystal's structure and ground state.", "Another structure of this formula, one from the Materials Project in space group Pm too but with its atoms arranged differently, lies 27 meV per atom below the crystal.", "The ground state's bands, in r²SCAN+rVV10, touch or overlap only slightly, and that functional can close a real gap."]}, "run_times": {"this_property": ["r²SCAN+rVV10 single point with band energies, 18 runs (8 atoms, 96 k-points): from 11 s (bands at 100 k-points) to 2.4 min (bands at 2,405 k-points) on 16 vCPUs (AMD EPYC), summing to 20 min.", "BoltzTraP2, band interpolation and Boltzmann transport, 4 runs (8 atoms, 4 bands): from 3 s (100 irreducible k-points) to 15 s (1,808 irreducible k-points) on 4 vCPUs (AMD EPYC), summing to 28 s.", "BoltzTraP2, band interpolation and Boltzmann transport, 2 runs (8 atoms, 4 bands): 45 s (5,083 irreducible k-points) and 13 min (14,432 irreducible k-points) on 32 vCPUs.", "Together these used 12 vCPU-hours."]}}